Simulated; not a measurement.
{"formula": "Sc4Pt7Si2", "space_group": "Pbam", "property": "relaxed structure and formation energy", "method": {"name": "r²SCAN", "program": "our DFT code", "known_error": "On alloys and other crystals with few anions or none in our tests, it missed measured formation enthalpies by 0.05 eV per atom and volumes by 1.5% on average. Its competing phases and elements may have used one too. Put on one zero, their energies agreed within 0.13 meV per atom in nine of ten, but about one magnetic run in fifty ended in another state."}, "notes": ["A learned potential took the relaxation's first steps, and DFT finished it. No distortion of lower symmetry was looked for, except any that an order of spins or orbitals brings, so the crystal may be unstable against one.", "The values with spin–orbit coupling rest on a further run, with no atom moved. All the others leave it out. In our tests on six compounds, our DFT code and VASP differed by 0.01 eV per atom on average in the coupling's effect on the formation energy.", "The hull is built from a list of measured and predicted phases of these elements, in the same method. Most of those were relaxed by a learned potential and then loosely by DFT, which in a few left the potential's cell as it was.", "In our tests the cohesive energies of 22 transition metals missed by 0.4 eV per atom on average, and a compound carries its elements' errors in proportion.", "The states at the Fermi level are averaged over about 0.1 eV.", "A label such as Sc1 counts that element's sites, in the structure's order.", "The formation energy is relative to hcp Sc (ferromagnetic in r²SCAN, unlike the real metal; the moments lower it by about 40 meV per atom), fcc Pt and diamond Si.", "Our list of phases has no other structure of this formula, so none was compared."], "values": {"formation_energy_eV_per_atom": -1.259, "energy_above_hull_meV_per_atom": 0, "cohesive_energy_eV_per_atom": 6.28, "band_gap_eV": 0.0, "states_at_fermi_level_per_eV_per_atom": 0.38, "unenhanced_sommerfeld_coefficient_mJ_per_K2_per_mol_of_atoms": 0.9, "density_g_per_cm3": 12.61, "volume_Å3_per_atom": 16.23, "magnetic_order": "none", "formation_energy_with_spin_orbit_eV_per_atom": -1.237, "band_gap_with_spin_orbit_eV": 0.0, "states_at_fermi_level_with_spin_orbit_per_eV_per_atom": 0.39, "dimensions_of_bonding": 3, "is_polar": false, "nearest_neighbours_Å": {"Pt–Si": 2.38, "Sc–Pt": 2.77, "Sc–Si": 2.83}, "neighbours": {"Sc1": "4 Si (2 at 2.83 and 2 at 2.87 Å), 8 Pt at 2.90 to 3.08 Å and 3 Sc (1 at 3.18 and 2 at 3.52 Å)", "Sc2": "10 Pt at 2.77 to 2.94 Å and 2 Sc at 3.06 and 3.18 Å [cuboctahedron]", "Pt1": "4 Sc at 2.80 Å and 8 Pt (4 at 2.83, 2 at 2.93 and 2 at 3.07 Å)", "Pt2": "2 Si at 2.38 Å (114° apart), 4 Sc at 2.77 to 2.92 Å and 6 Pt (2 at 2.83, 2 at 2.92 and 2 at 2.93 Å) [distorted cuboctahedron]", "Pt3": "1 Si at 2.43 Å, 5 Pt at 2.86 to 2.93 Å and 6 Sc (2 at 2.87, 2 at 2.91 and 2 at 2.94 Å) [cuboctahedron]", "Pt4": "2 Si at 2.41 and 2.47 Å (101° apart), 4 Pt (1 at 2.87, 2 at 2.93 and 1 at 3.07 Å) and 6 Sc (2 at 2.91, 2 at 2.94 and 2 at 3.08 Å) [cuboctahedron]", "Si": "5 Pt at 2.38 to 2.47 Å and 4 Sc (2 at 2.83 and 2 at 2.87 Å)"}, "shortest_distances_of_other_pairs_Å": {"Si–Si": 3.75}, "lowest_mixture_of_other_formulas": [{"formula": "Sc2Pt3Si2", "space_group": "Pbam", "share_of_atoms": 0.538, "formation_energy_eV_per_atom": -1.274, "structure_is_from": "the Materials Project"}, {"formula": "ScPt2", "space_group": "I4_1/amd", "share_of_atoms": 0.462, "formation_energy_eV_per_atom": -1.218, "structure_is_from": "Alexandria"}], "energy_above_that_mixture_meV_per_atom": -11}, "structure": {"cell": {"a": 6.504, "b": 16.264, "c": 3.988}, "sites": [["Sc", "4g", 0.0249, 0.291, 0], ["Sc", "4g", 0.2147, 0.5388, 0], ["Pt", "2b", 0, 0, 0.5], ["Pt", "4g", 0.0917, 0.8823, 0], ["Pt", "4h", 0.0953, 0.4209, 0.5], ["Pt", "4h", 0.2141, 0.1685, 0.5], ["Si", "4h", 0.1601, 0.8076, 0.5]], "relaxed_in": "r²SCAN", "before_relaxation": {"source": "a calculated one from the Materials Project", "space_group": "Pbam", "cell": {"a": 6.51, "b": 16.281, "c": 3.995}, "sites": [["Sc", "4g", 0.0253, 0.2911, 0], ["Sc", "4g", 0.2146, 0.5389, 0], ["Pt", "2b", 0, 0, 0.5], ["Pt", "4g", 0.0918, 0.8822, 0], ["Pt", "4h", 0.0954, 0.421, 0.5], ["Pt", "4h", 0.2145, 0.1687, 0.5], ["Si", "4h", 0.1596, 0.8077, 0.5]]}}, "notes_on_the_results": {"notes": ["The relaxed crystal is itself among the listed phases, one from the Materials Project, and the Materials Project or the COD lists a sample in its space group.", "No lower state came from starting with parallel spins."]}, "run_times": {"relaxation_and_ground_state": ["The learned potential PET-MAD, first guess at the structure, which DFT may not use (26 atoms): 10 s on 4 vCPUs (AMD EPYC).", "Our DFT code, r²SCAN single point (26 atoms, 24 k-points, spin-polarised): 47 s on 4 vCPUs (AMD EPYC).", "Our DFT code, r²SCAN single point, 4 runs (26 atoms): from 10 s (84 k-points, light settings) to 26 s (216 k-points) on 16 vCPUs (AMD EPYC), summing to 74 s.", "Our DFT code, r²SCAN relaxation (26 atoms, 100 k-points, 5 steps): 28 s on 16 vCPUs (AMD EPYC).", "Our DFT code, r²SCAN single point with band energies (26 atoms, 100 k-points, bands at 134 k-points): 44 s on 16 vCPUs (AMD EPYC).", "Our DFT code, r²SCAN single point with density of states (26 atoms, 64 k-points, 512-point k-mesh for the density of states): 34 s on 16 vCPUs (AMD EPYC).", "Our DFT code, r²SCAN+SOC single point with density of states (26 atoms, 64 k-points, 512-point k-mesh for the density of states): 2.2 min on 16 vCPUs (AMD EPYC).", "Together these used 88 vCPU-minutes."]}}